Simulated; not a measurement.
{"formula": "C2H8Br2N4S2Se", "space_group": "P2_1/c", "property": "Bader charges", "method": {"name": "r²SCAN+rVV10, with Bader's analysis of the density", "program": "our DFT code", "known_error": "In our tests on over 100 crystals, our DFT code's and VASP's mean charges of an element differed by 0.01 e in the median, and by about 0.3 e at most, in perchlorates, where our DFT code's match a calculation with all the electrons."}, "notes": ["A Bader charge is not an oxidation state: in a salt it's usually smaller, and in an alloy it also counts how the atoms share the space.", "Our own script averages the atoms' charges, and gives any maximum of the density on a bond between two like atoms of a non-metal or metalloid to those atoms.", "The remaining notes are on the crystal's structure and ground state.", "In a crystal of molecules, the gap in r²SCAN+rVV10 was typically 35 to 45% narrower than by G₀W₀ in our tests."], "values": {"mean_charges_e": {"C": 1.2, "H": 0.49, "N": -1.32, "Se": 0.36, "S": 0.01, "Br": -0.7}, "mean_basin_volumes_Å3": {"C": 6.4, "H": 2.9, "N": 16.2, "Se": 25.3, "S": 26.6, "Br": 38.9}}, "structure": {"cell": {"a": 7.83, "b": 16.944, "c": 8.744, "beta": 117.43}, "sites": [["C", "4e", 0.1806, 0.2111, 0.0365], ["C", "4e", 0.2479, 0.5299, 0.2251], ["H", "4e", 0.0454, 0.1049, 0.9883], ["H", "4e", 0.0848, 0.681, 0.652], ["H", "4e", 0.2193, 0.6389, 0.3147], ["H", "4e", 0.2237, 0.6104, 0.0416], ["H", "4e", 0.2462, 0.5591, 0.4492], ["H", "4e", 0.2578, 0.5137, -0.0012], ["H", "4e", 0.3485, 0.1308, 0.2106], ["H", "4e", 0.45, 0.2252, 0.2356], ["N", "4e", 0.0332, 0.1632, 0.9568], ["N", "4e", 0.23, 0.5793, 0.3333], ["N", "4e", 0.2333, 0.5521, 0.0758], ["N", "4e", 0.3413, 0.1872, 0.1667], ["Se", "4e", 0.411, 0.1262, 0.637], ["S", "4e", 0.1506, 0.193, 0.4515], ["S", "4e", 0.2906, 0.0686, 0.7967], ["Br", "4e", 0.2503, 0.5032, 0.7034], ["Br", "4e", 0.2954, 0.7287, 0.941]], "relaxed_in": "r²SCAN+rVV10", "starting_structure": "a measured one from the Crystallography Open Database"}, "ground_state": {"method": "r²SCAN+rVV10", "program": "our DFT code", "energy_above_hull_meV_per_atom": 89, "magnetic_order": "none"}, "run_times": {"this_property": ["Our DFT code, r²SCAN+rVV10 single point with Bader charges (76 atoms, 48 k-points): 36 s on 16 vCPUs (AMD EPYC)."]}}